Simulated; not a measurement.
{"formula": "CoNi4Rh2Ir", "space_group": "P2/m", "property": "Mössbauer parameters", "of": {"nucleus": "193Ir"}, "method": {"name": "r²SCAN", "program": "dft", "known_error": "These runs use the DFT code's usual PAW data, as the ground state did."}, "notes": ["The hyperfine field rests on the calculated magnetic order, leaves out its orbital and dipolar parts, which can be as large, and isn't given as a value. It has hardly been tested at this nucleus, and may be several times off.", "Spin–orbit coupling is left out, which can move the gradients at and beside Ir. In our tests it moved some heavy elements' by next to nothing, and Bi's in Bi₂Se₃ by over half.", "The gradients are those of the magnetic state, whose order, uneven filling of the orbitals or slight distortion can give a site a gradient or an asymmetry that the structure's symmetry forbids.", "Where the asymmetry is near 1, the signs and Vzz's axis say little.", "The remaining notes are on the crystal's structure and ground state.", "r²SCAN puts the magnetic metals Cr, Fe and Co too low in energy beside many of their compounds, so one that has been made can seem unstable, most of all where that element is among its competing phases.", "r²SCAN can give a metal moments that are too large, or that the real one lacks, and can choose the wrong order."], "structure": {"cell": {"a": 4.468, "b": 2.6, "c": 8.484, "beta": 100.56}, "sites": [["Co", "1a", 0, 0, 0], ["Ni", "2m", 0.2493, 0, 0.7523], ["Ni", "2n", 0.2417, 0.5, 0.2456], ["Rh", "1f", 0, 0.5, 0.5], ["Rh", "1g", 0.5, 0, 0.5], ["Ir", "1e", 0.5, 0.5, 0]], "relaxed_in": "r²SCAN", "starting_structure": "a calculated one from the Alexandria database"}, "values": {"sites": {"Ir": {"isomer_shift_mm_per_s": 0.93, "quadrupole_splitting_mm_per_s": 0.89, "Vzz_1e21_V_per_m2": 4.99, "asymmetry": 0.99, "contact_hyperfine_field_T": null}}}, "ground_state": {"method": "r²SCAN", "program": "dft", "energy_above_hull_meV_per_atom": 52, "magnetic_order": "ferromagnetic"}, "notes_on_the_results": {"notes": ["The parameters are for atoms at rest. Velocities are for the γ ray of 73 keV. The splitting has the sign of eQVzz, for the ground level's tabulated quadrupole moment Q of +751 mb (Stone, IAEA, INDC(NDS)-0833, 2021).", "At Ir the asymmetry is so near 1 that the quadrupole splitting and Vzz have no sign.", "At Ir the calculation gives a contact hyperfine field of −65.2 T, counted as positive along the crystal's net spin moment.", "By Löwdin's projections in the DFT code, Ir's d orbitals hold 8.05 electrons, and dxy + dx²−y² − (dxz + dyz)/2 − dz² is −0.03, with z along the axis of Vzz. These counts move charge from anions to cations, so they compare only between sites with like neighbours, and to about 0.03 electron. A positive imbalance makes Vzz more positive, but uneven p orbitals, which aren't counted, often outweigh it.", "The isomer shift is against Ir metal, from the density at the nucleus by a straight line that is fitted to the measured shifts of 7 sites. So few sites make the known error itself unsure, and five of them are complex ions, which we calculated in salts of our own choice."]}, "run_times": {"this_property": ["r²SCAN single point with electric field gradients (8 atoms, 4,080 k-points, spin-polarised): 5.9 min on 16 vCPUs (Intel Xeon).", "r²SCAN single point with electric field gradients on a coarser k-mesh as a check (8 atoms, 1,980 k-points, spin-polarised): 2.4 min on 16 vCPUs (Intel Xeon).", "r²SCAN single point (8 atoms, 880 k-points, spin-polarised): 51 s on 16 vCPUs (AMD EPYC).", "Together these used 2.4 vCPU-hours."]}}